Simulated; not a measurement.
{"formula": "Li5HgCd4", "space_group": "P4/mmm", "property": "relaxed structure and formation energy", "method": {"name": "r²SCAN", "program": "our DFT code", "known_error": "On alloys and other crystals with few anions or none in our tests, it missed measured formation enthalpies by 0.05 eV per atom and volumes by 1.5% on average. Its competing phases and elements may have used any of our builds. Put on one zero, their energies agreed within 0.13 meV per atom in nine of ten, but about one magnetic run in fifty ended in another state."}, "notes": ["A learned potential took the relaxation's first steps, and DFT finished it. No distortion of lower symmetry was looked for, except any that an order of spins or orbitals brings, so the crystal may be unstable against one.", "The values with spin–orbit coupling rest on a further run, with no atom moved. All the others leave it out. In our tests on six compounds, our DFT code and VASP differed by 0.01 eV per atom on average in the coupling's effect on the formation energy.", "The hull is built from a list of measured and predicted phases of these elements, in the same method. Most of those were relaxed by a learned potential and then loosely by DFT, which in a few left the potential's cell as it was.", "The states at the Fermi level are averaged over about 0.1 eV.", "A label such as Li1 counts that element's sites, in the structure's order.", "Our list of phases has no other structure of this formula, so none was compared."], "values": {"formation_energy_eV_per_atom": -0.27, "energy_above_hull_meV_per_atom": 16, "cohesive_energy_eV_per_atom": 1.53, "band_gap_eV": 0.0, "states_at_fermi_level_per_eV_per_atom": 0.31, "unenhanced_sommerfeld_coefficient_mJ_per_K2_per_mol_of_atoms": 0.72, "density_g_per_cm3": 6.38, "volume_Å3_per_atom": 17.82, "magnetic_order": "none", "formation_energy_with_spin_orbit_eV_per_atom": -0.28, "band_gap_with_spin_orbit_eV": 0.0, "states_at_fermi_level_with_spin_orbit_per_eV_per_atom": 0.31, "dimensions_of_bonding": 3, "is_polar": false, "nearest_neighbours_Å": {"Li–Hg": 2.81, "Li–Cd": 2.85}, "neighbours": {"Li1": "8 Cd at 2.85 Å and 6 Li (2 at 3.27 and 4 at 3.31 Å)", "Li2": "8 Cd (4 at 2.85 and 4 at 2.86 Å) and 6 Li (1 at 3.27, 1 at 3.30 and 4 at 3.31 Å)", "Li3": "4 Hg at 2.81 Å, 4 Cd at 2.88 Å and 6 Li (1 at 3.11, 1 at 3.30 and 4 at 3.31 Å)", "Hg": "8 Li at 2.81 Å, 2 Cd at 3.23 Å and 4 Hg at 3.31 Å", "Cd1": "8 Li (4 at 2.85 and 4 at 2.86 Å) and 6 Cd (1 at 3.25, 1 at 3.26 and 4 at 3.31 Å)", "Cd2": "8 Li (4 at 2.85 and 4 at 2.88 Å), 1 Hg at 3.23 Å and 5 Cd (1 at 3.26 and 4 at 3.31 Å)"}, "lowest_mixture_of_other_formulas": [{"formula": "LiCd", "space_group": "Fd-3m", "share_of_atoms": 0.8, "formation_energy_eV_per_atom": -0.262, "structure_is_from": "the Materials Project"}, {"formula": "LiHg", "space_group": "Pm-3m", "share_of_atoms": 0.2, "formation_energy_eV_per_atom": -0.379, "structure_is_from": "the Materials Project"}], "energy_above_that_mixture_meV_per_atom": 16}, "structure": {"cell": {"a": 3.312, "c": 16.239}, "sites": [["Li", "1a", 0, 0, 0], ["Li", "2g", 0, 0, 0.2012], ["Li", "2g", 0, 0, 0.4041], ["Hg", "1d", 0.5, 0.5, 0.5], ["Cd", "2h", 0.5, 0.5, 0.1], ["Cd", "2h", 0.5, 0.5, 0.3011]], "relaxed_in": "r²SCAN", "before_relaxation": {"source": "a calculated one from the Alexandria database", "space_group": "P4/mmm", "cell": {"a": 3.364, "c": 16.219}, "sites": [["Li", "1a", 0, 0, 0], ["Li", "2g", 0, 0, 0.1999], ["Li", "2g", 0, 0, 0.4028], ["Hg", "1d", 0.5, 0.5, 0.5], ["Cd", "2h", 0.5, 0.5, 0.0994], ["Cd", "2h", 0.5, 0.5, 0.2994]]}}, "notes_on_the_results": {"notes": ["The formation energy is relative to bcc Li, solid Hg and hcp Cd.", "The relaxed crystal is itself among the listed phases, one from Alexandria.", "No lower state came from starting with parallel spins."]}, "run_times": {"relaxation_and_ground_state": ["The learned potential PET-MAD, first guess at the structure, which DFT may not use (10 atoms): 14 s on 4 vCPUs (AMD EPYC).", "Our DFT code, r²SCAN single point, 5 runs (10 atoms): from 6 s (50 k-points, spin-polarised) to 10 s (256 k-points, spin-polarised, light settings) on 4 vCPUs (AMD EPYC), summing to 39 s.", "Our DFT code, r²SCAN relaxation, 2 runs (10 atoms): 7 s (256 k-points, 9 steps) and 9 s (484 k-points, 5 steps) on 16 vCPUs (AMD EPYC).", "Our DFT code, r²SCAN single point with band energies (10 atoms, 288 k-points, bands at 141 k-points): 5 s on 16 vCPUs (AMD EPYC).", "Our DFT code, r²SCAN single point with density of states (10 atoms, 98 k-points, 784-point k-mesh for the density of states): 13 s on 4 vCPUs (AMD EPYC).", "Our DFT code, r²SCAN+SOC single point with density of states (10 atoms, 98 k-points, 784-point k-mesh for the density of states): 20 s on 16 vCPUs (Intel Xeon).", "Together these used 15 vCPU-minutes."]}}